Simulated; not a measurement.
{"formula": "Co5GaAl4", "space_group": "P4/mmm", "property": "relaxed structure and formation energy", "method": {"name": "r²SCAN", "program": "dft", "known_error": "On magnetic metals in our tests, it missed measured formation enthalpies by 0.08 eV per atom and volumes by 2% on average. Its competing phases and elements may have used one too. Put on one zero, their energies agreed within 0.13 meV per atom in nine of ten, but about one magnetic run in fifty ended in another state."}, "notes": ["A learned potential took the relaxation's first steps, and DFT finished it. No distortion of lower symmetry was looked for, except any that an order of spins or orbitals brings, so the crystal may be unstable against one.", "The hull is built from a list of measured and predicted phases of these elements, in the same method. Most of those were relaxed by a learned potential and then loosely by DFT, which in a few left the potential's cell as it was.", "In our tests the cohesive energies of 22 transition metals missed by 0.4 eV per atom on average, and a compound carries its elements' errors in proportion.", "The states at the Fermi level are averaged over about 0.1 eV.", "A label such as Co1 counts that element's sites, in the structure's order.", "The formation energy is relative to ferromagnetic fcc Co (lower in r²SCAN than its usual form), α-Ga and fcc Al.", "Our list of phases has no other structure of this formula, so none was compared.", "r²SCAN puts the magnetic metals Cr, Fe and Co too low in energy beside many of their compounds, so one that has been made can seem unstable, most of all where that element is among its competing phases. In our tests, the formation energies of CoSb, Co₂P, Zr₂Co, HfCo₂, FeGe, FeSi and Cr₃Si lay about 0.1 to 0.2 eV per atom above measured ones, but those of Pt's alloys with Cr or Fe (CrPt₃, FePt, FePt₃ and Fe₃Pt) lay about as far below.", "r²SCAN can give a metal moments that are too large, or that the real one lacks, and can choose the wrong order."], "caution": "Some of these results are doubtful; see the notes after them.", "values": {"formation_energy_eV_per_atom": -0.468, "energy_above_hull_meV_per_atom": 0, "cohesive_energy_eV_per_atom": 4.55, "band_gap_eV": 0.0, "states_at_fermi_level_per_eV_per_atom": 0.2, "unenhanced_sommerfeld_coefficient_mJ_per_K2_per_mol_of_atoms": 0.47, "density_g_per_cm3": 6.85, "volume_Å3_per_atom": 11.44, "magnetic_order": "antiferromagnetic", "kind_of_order_is_decided_in_this_method": true, "net_moment_μB_per_formula_unit": 0.0, "dimensions_of_bonding": 3, "is_polar": false, "nearest_neighbours_Å": {"Co–Al": 2.45, "Co–Ga": 2.46}, "neighbours": {"Co1": "8 Al at 2.46 Å and 6 Co (2 at 2.81 and 4 at 2.85 Å)", "Co2": "8 Al (4 at 2.45 and 4 at 2.46 Å) and 6 Co (2 at 2.81 and 4 at 2.85 Å)", "Co3": "4 Ga at 2.46 Å, 4 Al at 2.46 Å and 6 Co (1 at 2.81, 1 at 2.82 and 4 at 2.85 Å)", "Ga": "8 Co at 2.46 Å, 2 Al at 2.82 Å and 4 Ga at 2.85 Å", "Al1": "8 Co at 2.46 Å and 6 Al (2 at 2.80 and 4 at 2.85 Å)", "Al2": "8 Co (4 at 2.45 and 4 at 2.46 Å), 5 Al (1 at 2.80 and 4 at 2.85 Å) and 1 Ga at 2.82 Å"}, "lowest_mixture_of_other_formulas": [{"formula": "CoAl", "space_group": "Pm-3m", "share_of_atoms": 0.6, "formation_energy_eV_per_atom": -0.537, "structure_is_from": "the Materials Project"}, {"formula": "Co2GaAl", "space_group": "P4/mmm", "share_of_atoms": 0.4, "formation_energy_eV_per_atom": -0.365, "structure_is_from": "the Materials Project"}], "energy_above_that_mixture_meV_per_atom": 0}, "structure": {"cell": {"a": 2.854, "c": 14.05}, "sites": [["Co", "1a", 0, 0, 0], ["Co", "2g", 0, 0, 0.1997], ["Co", "2g", 0, 0, 0.3998], ["Ga", "1d", 0.5, 0.5, 0.5], ["Al", "2h", 0.5, 0.5, 0.0998], ["Al", "2h", 0.5, 0.5, 0.299]], "relaxed_in": "r²SCAN", "before_relaxation": {"source": "a calculated one from the Open Quantum Materials Database", "space_group": "P4/mmm", "cell": {"a": 2.857, "c": 14.276}, "sites": [["Co", "1a", 0, 0, 0], ["Co", "2g", 0, 0, 0.1993], ["Co", "2g", 0, 0, 0.3993], ["Ga", "1d", 0.5, 0.5, 0.5], ["Al", "2h", 0.5, 0.5, 0.0997], ["Al", "2h", 0.5, 0.5, 0.2989]]}}, "notes_on_the_results": {"notes": ["The relaxed crystal is itself among the listed phases, one from OQMD.", "In its magnetic order, a distortion strains the crystal by up to 1.5%, which is averaged out in the structure that is given.", "Its electrons could fill whole bands, but these overlap the next by at least 0.93 eV."]}, "run_times": {"relaxation_and_ground_state": ["The learned potential PET-OMat, first guess at the structure, which DFT may not use (10 atoms): 9 s on 4 vCPUs (AMD EPYC).", "r²SCAN single point, 7 runs (10 atoms, spin-polarised): from 1.7 min (72 k-points) to 5.7 min (392 k-points, light settings) on 4 vCPUs (AMD EPYC), summing to 27 min.", "r²SCAN single point, 7 runs (20 atoms, spin-polarised, light settings): from 20 s to 3.7 min (both of those: 196 k-points) on 16 vCPUs (AMD EPYC), summing to 9.5 min.", "r²SCAN relaxation, 3 runs (spin-polarised): from 11 s (10 atoms, 324 k-points, 6 steps) to 18 s (20 atoms, 160 k-points, 5 steps) on 16 vCPUs (AMD EPYC), summing to 41 s.", "r²SCAN single point, 7 runs (10 atoms): from 7 s (392 k-points, light settings) to 35 s (392 k-points, spin-polarised, light settings) on 4 vCPUs (AMD EPYC), summing to 2.3 min.", "r²SCAN single point, 15 runs (spin-polarised): from 9 s (20 atoms, 200 k-points, light settings) to 23 s (20 atoms, 392 k-points) on 16 vCPUs (AMD EPYC), summing to 2.9 min.", "r²SCAN single point with band energies (20 atoms, 392 k-points, bands at 184 k-points, spin-polarised): 1.9 min on 16 vCPUs (Intel Xeon).", "Together these used 6.0 vCPU-hours."]}}